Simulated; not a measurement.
{"formula": "CaTiTa(PO4)3", "space_group": "R3c", "property": "altermagnetism and spin splitting", "method": {"name": "r²SCAN+U (U = 1.4 eV on Ti)", "program": "dft", "known_error": "Its classing of a given order agreed with a second analysis for all 137 antiferromagnets in our tests, so it is as sure as the calculated order and structure."}, "notes": ["The values leave out spin–orbit coupling.", "The remaining notes are on the crystal's structure and ground state.", "The magnetic orders were compared without spin–orbit coupling, which is strong on Ta, and can change which is lowest.", "r²SCAN+U can choose the wrong magnetic order, or give one to a crystal that really has none."], "caution": "The crystal's structure or ground state is in some doubt; see the notes after the results.", "values": {"is_altermagnet": false, "largest_spin_moment_within_a_sphere_μB": 0.7, "best_other_order_less_best_altermagnet_meV_per_magnetic_atom": -0.8}, "structure": {"cell": {"a": 8.803, "c": 21.59}, "sites": [["Ca", "6a", 0, 0, -0.0009], ["Ti", "6a", 0, 0, 0.1435], ["Ta", "6a", 0, 0, 0.3521], ["P", "18b", 0.0026, 0.2937, 0.2467], ["O", "18b", 0.0072, 0.1993, 0.189], ["O", "18b", 0.0212, 0.1901, 0.9145], ["O", "18b", 0.14, 0.4645, 0.9734], ["O", "18b", 0.1642, 0.4774, 0.247]], "relaxed_in": "r²SCAN+U (U = 1.4 eV on Ti)", "starting_structure": "a calculated one from the Materials Project"}, "ground_state": {"method": "r²SCAN+U", "program": "dft", "energy_above_hull_meV_per_atom": 65, "magnetic_order": "antiferromagnetic"}, "notes_on_the_results": {"notes": ["In the calculated order, spins are opposed in all of the Ta–Ti pairs at 4.50 Å and in 1/3 at 5.16 Å. The real crystal's pattern can be another.", "It isn't an altermagnet, since a translation takes one spin's atoms to the other's, which makes the two spins' bands the same at every k-point. Of the orders that were searched, the best altermagnet lies within 1 meV per Ti or Ta atom of it, which is too close to rank. That compares the best order of each sort on the structure and k-points of the search's rougher runs, and so leaves out what each gains by relaxing.", "The remaining notes are on the crystal's structure and ground state.", "The crystal has moments on Ta, which has no U, and in our tests on such compounds the gap in r²SCAN+U was typically a third of HSE06's."]}}